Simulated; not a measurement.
{"formula": "InBO3", "space_group": "Pnma", "property": "Bader charges", "method": {"name": "r²SCAN, with Bader's analysis of the density", "program": "our DFT code", "known_error": "In our tests on over 100 crystals, our DFT code's and VASP's mean charges of an element differed by 0.01 e in the median, and by about 0.3 e at most, in perchlorates, where our DFT code's match a calculation with all the electrons."}, "notes": ["A Bader charge is not an oxidation state: in a salt it's usually smaller, and in an alloy it also counts how the atoms share the space.", "Our own script averages the atoms' charges, and gives any maximum of the density on a bond between two like atoms of a non-metal or metalloid to those atoms.", "The remaining notes are on the crystal's structure and ground state.", "The gap in r²SCAN is typically 20 to 30% too narrow, by our tests."], "structure": {"cell": {"a": 6.068, "b": 7.857, "c": 4.53}, "sites": [["In", "4a", 0, 0, 0], ["B", "4c", 0.1304, 0.25, 0.4903], ["O", "4c", 0.04, 0.25, 0.2134], ["O", "8d", 0.1805, 0.0981, 0.6282]], "relaxed_in": "r²SCAN", "starting_structure": "a calculated one from the Alexandria database"}, "values": {"mean_charges_e": {"In": 2.07, "B": 2.42, "O": -1.5}, "mean_basin_volumes_Å3": {"In": 11.4, "B": 1.5, "O": 13.7}}, "ground_state": {"method": "r²SCAN", "program": "our DFT code", "energy_above_hull_meV_per_atom": 45, "magnetic_order": "none"}, "notes_on_the_results": {"notes": ["The remaining notes are on the crystal's structure and ground state.", "The crystal lies 45 meV per atom above another structure of this formula, a measured one (COD 2010257) in space group R-3c."]}, "run_times": {"this_property": ["Our DFT code, r²SCAN single point with Bader charges (20 atoms, 168 k-points): 25 s on 4 vCPUs (AMD EPYC)."]}}